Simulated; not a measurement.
{"formula": "LiGaSi", "space_group": "F-43m", "property": "piezoelectric response", "method": {"name": "r²SCAN, from the Berry phases and stresses of strained cells, the Born charges and the vibrations at Γ, at 0 K", "program": "dft", "known_error": "In our tests of r²SCAN on three crystals like wurtzite, d₃₃ was 2 to 20% from the measured one, and a soft crystal's coefficients, or those whose electrons' and atoms' parts largely cancel, can be much further off."}, "notes": ["The coefficients are the independent ones of one domain, in Voigt's notation, with x along a and y in the plane of a and b. e is for a held strain, and d for a free crystal. Both change sign in the inverted crystal.", "The remaining notes are on the crystal's structure and ground state.", "A real form can lie above another if it is made at high pressure or temperature. DFT can also misrank two forms, as r²SCAN puts rutile above anatase, and hcp Co above bcc."], "caution": "Some of these results are doubtful; see the notes after them.", "structure": {"cell": {"a": 5.828}, "sites": [["Li", "4a", 0, 0, 0], ["Ga", "4c", 0.25, 0.25, 0.25], ["Si", "4b", 0.5, 0.5, 0.5]], "relaxed_in": "r²SCAN", "starting_structure": "a calculated one from the Materials Project"}, "values": {"largest_longitudinal_e_C_per_m2": 0.15, "largest_longitudinal_d_pC_per_N": 1.1, "largest_shear_d_pC_per_N": 2.0, "size_of_hydrostatic_d_pC_per_N": 0.0, "largest_longitudinal_g_mV_m_per_N": 6.5, "largest_thickness_coupling_k2_percent": 0.1, "largest_shear_thickness_coupling_k2_percent": 0.1, "largest_clamped_film_e31f_C_per_m2": 0.13, "largest_harvesting_figure_GPa": 0.09, "e_C_per_m2": {"e14": 0.13}, "d_pC_per_N": {"d14": 2.0}, "elastic_constants_GPa": {"C11": 126, "C12": 37.0, "C44": 64.4}}, "ground_state": {"method": "r²SCAN", "program": "dft", "energy_above_hull_meV_per_atom": 44, "magnetic_order": "none"}, "notes_on_the_results": {"notes": ["The longitudinal e is largest in size along [111], at +0.15 C/m². Of that, −0.47 comes from the electrons with the atoms held, and +0.62 from the atoms' shifts, to which the vibration at 329 cm⁻¹ (80% Li and 16% Ga, by kinetic energy) gives +0.37.", "A plate's most nearly longitudinal thickness vibration has a coupling k² of up to 0.1%, with the plate's normal along [111]. Along it, the static permittivity with the cell held is 19.8, and the stiffness against stretching is 152 GPa. A shear thickness vibration's k² is up to 0.1%, with the normal along [110]. Its motion is along (x, y, z) = (0.00, 0.00, 1.00), with an e of 0.13 C/m² in size and a stiffness at zero field of 64.4 GPa. The static permittivity along that normal is 19.8.", "In a film that its substrate holds in the plane, the transverse coefficient e₃₁,f, which is the charge on its faces for a stretch in the plane, is up to 0.13 C/m² in size, with the film's normal along [001]. With that normal, e₃₁,f is −0.13 C/m² for a stretch along (x, y, z) = (0.71, −0.71, 0.00), against +0.13 for one across that. Of the −0.13, +0.41 comes from the electrons with the atoms held, and −0.54 from the atoms' shifts, to which the vibration at 329 cm⁻¹ (80% Li and 16% Ga, by kinetic energy) gives −0.32. The harvesting figure e₃₁,f²/ε is up to 0.09 GPa, with the normal along [001], where the film's relative permittivity is 19.8.", "In size, the largest longitudinal d is 1.1 pC/N, along [111]. The largest voltage coefficient g of a plate with electrodes on its faces, which is d over the free crystal's permittivity, both along its normal, is 6.5 mV m/N, along [111]. The largest shear coefficient of any cut is 2.0 pC/N in size, with the field along [001], and the shear in the plane normal to the field. The crystal isn't polar, so an equal pressure on all sides gives no polarisation.", "The electrons' and the atoms' parts largely cancel, so e and the figures that follow from it are rough.", "A run warned that its k-mesh is coarse for the Berry phase, since the states at two neighbouring points overlap by only 0.68. So e and the figures that follow from it may be off, by an amount that we haven't tested.", "The remaining notes are on the crystal's structure and ground state.", "Another structure of this formula, one built by analogy with a form of LiGaGe, in space group P6_3mc, lies 37 meV per atom below the crystal.", "In r²SCAN, a gap as narrow as this crystal's is often half the real one, or less."]}, "run_times": {"this_property": ["r²SCAN DFPT Γ-point phonons, permittivity and Born charges with their ground state (3 atoms, 7×7×7 k-mesh, 12×12×12 k-mesh for the density and further k-points of its own for the field's response): 52 s on 4 vCPUs (Intel Xeon).", "r²SCAN single point with Berry-phase polarisation, 3 runs (3 atoms, 8×8×8 k-mesh): 6 to 10 s each on 4 vCPUs (Intel Xeon), summing to 24 s.", "Together these used 5.1 vCPU-minutes."]}}